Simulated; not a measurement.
{"formula": "CrV2Te6", "space_group": "C2/m", "property": "magnetic ground state among collinear orders", "method": {"name": "r²SCAN+rVV10", "program": "dft", "known_error": "On metals of V to Ni other than oxides and halides in our tests, it told rightly whether a magnet has a net moment or is an antiferromagnet in 82 of 96, made strong magnets' net moments 14% too large on average, and gave moments to 13 of 22 that have no magnetic order. Its competing phases and elements may have used any of our builds. Put on one zero, their energies agreed within 0.13 meV per atom in nine of ten, but about one magnetic run in fifty ended in another state."}, "notes": ["The moments are spins alone, and a site's is that within a sphere whose radius is about 0.4 of its atom's shortest bond.", "A label such as Te1 counts that element's sites, in the structure's order.", "The values with spin–orbit coupling rest on a further run, with no atom moved and the spins started along c. All the others leave it out.", "The polarisation is averaged over about 0.1 eV.", "Moments that are too large can reverse the polarisation's sign, as they do in iron.", "In our tests, without rVV10, r²SCAN made most magnetic metals' net moments too large, a few by over half. A weak moment can be several times too large, and even a large one may not be real."], "caution": "Some of these results are doubtful; see the notes after them.", "structure": {"cell": {"a": 17.165, "b": 3.655, "c": 7.945, "beta": 107.15}, "sites": [["Cr", "2a", 0, 0, 0], ["V", "4i", 0.3238, 0, 0.6469], ["Te", "4i", 0.1649, 0, 0.0931], ["Te", "4i", 0.1626, 0, 0.5935], ["Te", "4i", 0.4928, 0, 0.7481]], "relaxed_in": "r²SCAN+rVV10", "starting_structure": "a calculated one from the Alexandria database"}, "values": {"magnetic_order": "ferromagnetic", "kind_of_order_is_decided_in_this_method": false, "net_moment_μB_per_formula_unit": 5.22, "magnetisation_T": 0.26, "site_moments_μB": {"Cr": 2.98, "V": 1.53, "Te1": -0.16, "Te2": -0.14, "Te3": -0.16}, "spin_polarisation_at_fermi_level_percent": 37, "with_spin_orbit": {"sizes_of_spin_moments_μB": {"Cr": 2.99, "V": 1.56, "Te": 0.15}, "net_spin_moment_μB_per_formula_unit": 5.37}, "without_it_on_the_same_k_points": {"sizes_of_spin_moments_μB": {"Cr": 2.98, "V": 1.54, "Te": 0.15}, "net_spin_moment_μB_per_formula_unit": 5.28}, "list_of_orders": [{"order": "parallel spins", "energy_meV_per_magnetic_atom": 0}, {"order": "spins opposed in none of the V–V pairs at 3.43 Å, none of the Cr–V pairs at 3.91 Å and all at 6.93 Å", "energy_meV_per_magnetic_atom": 2.1}, {"order": "spins opposed in none of the V–V pairs at 3.43 Å, all of the Cr–V pairs at 3.91 Å and none at 6.93 Å", "energy_meV_per_magnetic_atom": 40}, {"order": "Cr opposed to V (spins opposed in none of the V–V pairs at 3.43 Å, all of the Cr–V pairs at 3.91 Å and all at 6.93 Å)", "energy_meV_per_magnetic_atom": 41}, {"order": "spins opposed in all of the V–V pairs at 3.43 Å, none of the Cr–V pairs at 3.91 Å and 1/3 at 6.93 Å", "energy_meV_per_magnetic_atom": 62}]}, "ground_state": {"method": "r²SCAN+rVV10", "program": "dft", "energy_above_hull_meV_per_atom": 79}, "notes_on_the_results": {"notes": ["By their coarse meshes of k-points, the list's energies can be several meV off.", "Another structure of this formula, one from OQMD in space group C2/m too but with its atoms arranged differently, lies 12 meV per atom below the crystal.", "The magnetic order is undecided, since the lowest states are too close to rank with confidence. One of them has opposed spins and no net moment, and the values are for another.", "This is the lowest state found from 15 collinear starts. The list's distances and energies, per Cr or V atom, are from rougher runs with fewer k-points, on the structure relaxed from parallel spins. With the two compared states relaxed and with the full k-points, the best other state lies 1.5 meV per Cr or V atom higher. The list leaves out further states, from +44 up."]}}